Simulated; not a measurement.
{"material": "amorphous SiO₂/largely crystalline HfO₂ with an oxide layer of 50% Be and 50% La, at 3.6×10¹⁴ cations/cm²", "family": "thinner and thicker dipole layers between amorphous silica and largely crystalline hafnia", "design": {"dopant": "La", "codopant": "Be", "share": 50, "cations": 4}, "added_cations_1e14_per_cm2": {"Be": 1.81, "La": 1.81}, "method": "Learned potentials made this structure. NEP89 quenched the two films, and PET-MAD relaxed them, and then, with every mass set to 25 u, melted the middle of the stack at 5000 K, held it at 3200 K for 4.5 ps, cooled it to 1400 K in 9 ps and then to 100 K, and relaxed it. r²SCAN at 500 eV (PAW, Γ point, dipole correction) then relaxed it for up to 12 steps, towards 0.12 eV/Å. Atoms tagged 0 stayed where the potentials put them, and those tagged 2 moved as one body. The undoped stacks' and crystalline oxides' values were calculated beforehand in the DFT code, with the same PAW files. A threshold shift is the vacuum step of a blank, which is the same stack with a layer of HfO₂, less this stack's. The blank's layer has as many cations as this one. What HSE06 adds to the blank is taken from a blank with eight. No cell was tested for whether bonds still join the silica to the hafnia.", "check_against_measurements": "At this dose the method failed its check. With La, Al and Y, mean shifts from the blank were 0.165 V off, where predicting no shift gives 0.166, though the three came out in the measured order. From the stack with no layer, which wasn't the check's zero, they were 0.05 V off. The measured values were interpolated or scaled from other doses, and the other elements and quantities are unchecked at this one. No measured shift was compared for Be. Measured with La alone, in other stacks: −55 mV for each 10¹⁴/cm² (Suarez-Segovia et al., IEEE Electron Device Letters), and −0.35 V from a cap of unknown dose (Sato et al., VLSI Symposium 2008).", "limits": "There is no silicon channel, gate metal or fixed charge, and the layer was put at the interface by hand. The potentials have no explicit long-range electrostatics. PET-MAD's energies favour large dipoles more than r²SCAN's do, so it probably exaggerates differences between layers. The slab's free faces can set its gap. The melt's height is fixed by an assumed volume for each oxide, which the added thickness mostly repeats.", "note": "This is one small glass. Its step scatters from glass to glass by 0.6 to 1.2 V, depending on the layer, so only the mean of many is a prediction. A state's shares are as the DFT code divides it among the atoms, and another division would give other shares.", "zero_of_the_shifts": "The blank only adds HfO₂ to HfO₂, which should shift nothing, yet its vacuum step lies 0.21 ± 0.05 V from that of the stack with no layer, for an unknown cause. So the zero of these shifts is unsure by about that much, and those from the blank were mostly more negative than the measured ones.", "threshold_shift_of_all_cells_V": {"mean": -0.301, "standard_error": 0.077, "cells": 127, "mean_from_the_stack_with_no_layer": -0.089}, "r2SCAN": {"vacuum_step_hafnia_less_silica_eV": -1.04, "slab_gap_eV": 4.443, "highest_filled_state_shares": {"O": 0.96, "Si": 0.0, "Hf": 0.04, "La": 0.0, "Be": 0.0}, "lowest_empty_state_shares": {"O": 0.38, "Si": 0.02, "Hf": 0.31, "La": 0.29, "Be": 0.0}, "threshold_shift_V": -0.88, "largest_force_left_eV_per_angstrom": 0.111, "dopants": {"Be": {"effective_coordination_number": 3.77, "oxygen_bond_angstrom": 1.635, "share_of_its_oxygens_on_Si": 0.0, "share_of_its_oxygens_on_Hf": 1.0}, "La": {"effective_coordination_number": 4.73, "oxygen_bond_angstrom": 2.4, "share_of_its_oxygens_on_Si": 0.4, "share_of_its_oxygens_on_Hf": 0.6}}, "Si_O_Si_bridges": 44, "oxygens_on_one_Si": 8, "O_O_bonds": 0}, "structure_from_the_learned_potentials": {"cell_angstrom": [10.5, 10.5, 27.0], "elements": "O O O O O O O O Si O Si O O O Si O Si O O Si O Si O O Si Si Si O O O Si O O O Si O Si O O O Si O O O O O O O O Si Si Si Si O Si O O O O Si O O Si O Si O Si O O O Si Si Hf O O Hf Hf O O O O Hf O O O O O Hf O Hf O O O O Hf O O Hf O Hf O Hf O O O O O O Hf O O O O Hf Hf Hf O Hf O O Hf O O O Hf O Hf O O O Hf Hf O O Hf O Hf O O O Hf O Hf O O O La O Be O Be La O", "tags": "001010101101101100101000000111100101010101101000101000101111001110101011212122221212212111121121211212122211222212112122112122122122112111121211111111111", "positions_angstrom": [[5.346, 7.885, 5.331], [6.791, 5.822, 5.732], [7.204, 9.612, 9.751], [0.037, 2.566, 6.547], [5.959, 3.527, 11.55], [3.437, 4.273, 7.966], [0.339, 4.04, 15.359], [1.665, 0.792, 5.579], [4.173, 0.858, 13.407], [6.853, 1.605, 10.139], [1.586, 2.216, 6.341], [7.23, 4.952, 9.744], [1.437, 9.767, 9.923], [2.336, 8.826, 7.077], [7.815, 0.52, 9.363], [1.915, 3.169, 10.009], [7.77, 0.373, 6.18], [4.191, 5.452, 5.707], [6.675, 5.841, 12.506], [1.474, 7.513, 7.554], [4.981, 1.624, 14.614], [8.383, 5.905, 6.001], [7.542, 0.557, 7.775], [5.347, 9.317, 7.527], [9.937, 8.491, 5.791], [5.214, 8.133, 8.642], [2.143, 9.734, 5.716], [0.384, 3.77, 11.98], [6.633, 8.726, 12.081], [3.913, 8.629, 9.502], [0.185, 10.389, 10.744], [5.153, 6.782, 7.727], [8.458, 3.424, 7.866], [8.511, 4.265, 11.836], [2.932, 2.97, 8.781], [4.779, 1.337, 11.942], [5.375, 6.476, 6.13], [8.552, 7.552, 10.774], [8.534, 5.994, 7.626], [2.647, 0.475, 13.774], [9.028, 3.075, 6.368], [0.744, 1.232, 11.482], [9.85, 4.853, 9.682], [8.937, 9.77, 5.88], [10.453, 6.331, 11.84], [9.098, 7.178, 5.254], [3.725, 9.862, 5.275], [1.899, 6.135, 6.774], [9.388, 0.449, 9.859], [8.52, 4.809, 8.736], [7.145, 8.31, 10.656], [2.922, 4.879, 6.535], [5.168, 9.394, 5.899], [10.449, 7.977, 7.245], [9.585, 7.718, 12.024], [0.84, 8.941, 5.012], [6.139, 7.45, 9.784], [2.468, 2.805, 12.752], [10.248, 9.21, 11.826], [1.485, 2.683, 11.488], [6.382, 10.398, 5.466], [2.355, 1.893, 7.727], [2.434, 8.44, 10.177], [4.33, 2.439, 9.547], [6.353, 9.297, 13.537], [8.192, 1.866, 5.672], [5.427, 2.202, 10.715], [2.261, 3.598, 5.743], [1.73, 7.326, 9.152], [8.988, 4.465, 5.516], [9.939, 4.878, 11.309], [7.02, 4.765, 11.36], [3.885, 2.471, 21.563], [9.263, 0.961, 17.771], [2.596, 4.224, 21.933], [5.404, 7.83, 16.57], [1.219, 4.223, 20.463], [0.097, 9.473, 20.166], [7.877, 5.966, 19.972], [7.871, 9.468, 19.972], [3.679, 6.86, 15.884], [3.881, 9.471, 21.564], [6.601, 6.174, 16.212], [5.35, 5.972, 20.165], [5.035, 7.721, 21.984], [6.864, 4.255, 18.36], [2.623, 9.471, 19.98], [1.254, 2.551, 14.438], [7.258, 0.048, 13.914], [2.791, 2.62, 17.907], [2.541, 8.149, 11.758], [7.841, 7.72, 21.924], [10.246, 1.346, 14.755], [4.045, 0.947, 17.843], [1.218, 7.724, 20.465], [9.212, 7.632, 18.219], [2.59, 0.721, 21.935], [2.872, 9.503, 17.82], [4.072, 7.824, 18.176], [3.887, 5.971, 21.561], [9.24, 4.221, 17.264], [6.47, 4.223, 20.458], [7.013, 2.167, 16.18], [10.282, 7.724, 21.988], [5.037, 4.222, 21.986], [2.593, 7.724, 21.936], [8.183, 4.406, 14.591], [3.775, 4.276, 17.58], [9.13, 9.471, 21.556], [2.627, 5.975, 19.98], [0.099, 2.474, 20.167], [5.346, 9.473, 20.168], [6.19, 7.972, 14.489], [9.132, 2.472, 21.556], [5.53, 0.706, 16.524], [0.258, 0.465, 16.514], [5.033, 0.722, 21.988], [7.569, 6.339, 14.324], [7.84, 0.724, 21.921], [10.28, 0.722, 21.985], [0.083, 7.656, 16.815], [6.725, 7.718, 18.28], [7.843, 4.225, 21.934], [6.675, 9.546, 16.509], [6.463, 0.723, 20.456], [7.874, 2.48, 19.973], [8.104, 9.531, 17.892], [0.102, 5.974, 20.172], [10.284, 4.221, 21.987], [1.455, 0.575, 18.272], [1.216, 0.723, 20.463], [9.131, 5.97, 21.559], [9.486, 9.37, 16.376], [9.162, 6.343, 15.918], [6.466, 7.723, 20.455], [1.497, 9.254, 16.169], [2.948, 6.109, 17.673], [6.743, 0.782, 18.337], [4.19, 9.557, 16.15], [2.625, 2.469, 19.981], [7.91, 5.972, 17.766], [5.347, 2.473, 20.167], [7.989, 2.608, 17.869], [1.235, 3.899, 18.29], [1.153, 5.919, 16.78], [1.504, 7.879, 18.326], [2.845, 8.595, 14.045], [1.966, 1.959, 16.15], [9.376, 4.68, 15.58], [8.904, 7.585, 13.469], [0.462, 4.465, 17.032], [7.374, 2.313, 13.916], [4.78, 9.792, 13.429]]}, "structure_after_r2SCAN": {"cell_angstrom": [10.5, 10.5, 27.0], "elements": "O O O O O O O O Si O Si O O O Si O Si O O Si O Si O O Si Si Si O O O Si O O O Si O Si O O O Si O O O O O O O O Si Si Si Si O Si O O O O Si O O Si O Si O Si O O O Si Si Hf O O Hf Hf O O O O Hf O O O O O Hf O Hf O O O O Hf O O Hf O Hf O Hf O O O O O O Hf O O O O Hf Hf Hf O Hf O O Hf O O O Hf O Hf O O O Hf Hf O O Hf O Hf O O O Hf O Hf O O O La O Be O Be La O", "tags": "001010101101101100101000000111100101010101101000101000101111001110101011212122221212212111121121211212122211222212112122112122122122112111121211111111111", "positions_angstrom": [[5.346, 7.885, 5.331], [6.791, 5.822, 5.732], [7.642, 9.381, 9.515], [0.037, 2.566, 6.547], [6.02, 3.436, 11.45], [3.437, 4.273, 7.966], [0.363, 4.277, 15.149], [1.665, 0.792, 5.579], [4.164, 0.863, 13.27], [6.802, 1.357, 10.15], [1.586, 2.216, 6.341], [7.21, 4.952, 9.694], [1.446, 9.776, 9.782], [2.336, 8.826, 7.077], [7.885, 0.438, 9.33], [1.898, 3.188, 9.981], [7.77, 0.373, 6.18], [4.191, 5.452, 5.707], [6.623, 5.848, 12.396], [1.474, 7.513, 7.554], [4.965, 1.656, 14.442], [8.383, 5.905, 6.001], [7.542, 0.557, 7.775], [5.347, 9.317, 7.527], [9.937, 8.491, 5.791], [5.214, 8.133, 8.642], [2.143, 9.734, 5.716], [0.311, 3.62, 11.968], [6.878, 8.905, 11.914], [3.905, 8.636, 9.473], [0.215, 10.38, 10.636], [5.153, 6.782, 7.727], [8.458, 3.424, 7.866], [8.489, 4.253, 11.785], [2.932, 2.97, 8.781], [4.636, 1.328, 11.776], [5.375, 6.476, 6.13], [8.575, 7.287, 10.732], [8.534, 5.994, 7.626], [2.658, 0.437, 13.63], [9.028, 3.075, 6.368], [0.844, 1.151, 11.446], [9.861, 4.794, 9.663], [8.937, 9.77, 5.88], [10.541, 6.228, 11.808], [9.098, 7.178, 5.254], [3.725, 9.862, 5.275], [1.899, 6.135, 6.774], [9.447, 0.593, 9.833], [8.52, 4.809, 8.736], [7.291, 8.236, 10.552], [2.922, 4.879, 6.535], [5.168, 9.394, 5.899], [10.449, 7.977, 7.245], [9.656, 7.623, 11.909], [0.84, 8.941, 5.012], [6.111, 7.491, 9.815], [2.512, 2.864, 12.658], [10.207, 9.142, 11.607], [1.508, 2.629, 11.433], [6.382, 10.398, 5.466], [2.355, 1.893, 7.727], [2.42, 8.452, 10.108], [4.356, 2.437, 9.458], [6.401, 9.375, 13.36], [8.192, 1.866, 5.672], [5.425, 2.131, 10.633], [2.261, 3.598, 5.743], [1.722, 7.301, 9.14], [8.988, 4.465, 5.516], [9.947, 4.806, 11.283], [6.992, 4.743, 11.296], [3.933, 2.623, 21.328], [9.314, 1.111, 17.546], [2.644, 4.376, 21.698], [5.44, 7.94, 16.394], [1.268, 4.375, 20.228], [0.146, 9.625, 19.932], [7.926, 6.118, 19.738], [7.92, 9.62, 19.737], [3.717, 6.954, 15.696], [3.93, 9.623, 21.329], [6.601, 6.263, 16.034], [5.399, 6.124, 19.93], [5.084, 7.873, 21.749], [6.91, 4.395, 18.13], [2.672, 9.623, 19.746], [1.21, 2.777, 14.263], [7.274, 0.12, 13.811], [2.848, 2.762, 17.678], [2.461, 8.161, 11.678], [7.89, 7.872, 21.69], [10.175, 1.576, 14.567], [4.077, 1.096, 17.581], [1.267, 7.876, 20.23], [9.245, 7.81, 18.027], [2.639, 0.873, 21.7], [2.914, 9.637, 17.6], [4.1, 7.94, 17.976], [3.936, 6.123, 21.326], [9.305, 4.351, 17.08], [6.519, 4.374, 20.223], [7.077, 2.266, 15.95], [10.33, 7.876, 21.753], [5.086, 4.374, 21.751], [2.642, 7.876, 21.702], [8.224, 4.504, 14.464], [3.834, 4.41, 17.353], [9.178, 9.623, 21.321], [2.676, 6.127, 19.745], [0.148, 2.625, 19.932], [5.394, 9.625, 19.933], [6.231, 8.045, 14.289], [9.18, 2.624, 21.322], [5.575, 0.818, 16.271], [0.301, 0.615, 16.3], [5.082, 0.874, 21.753], [7.564, 6.394, 14.181], [7.889, 0.876, 21.686], [10.329, 0.874, 21.75], [0.102, 7.814, 16.627], [6.759, 7.843, 18.067], [7.892, 4.376, 21.699], [6.714, 9.65, 16.304], [6.512, 0.875, 20.221], [7.922, 2.632, 19.738], [8.146, 9.692, 17.663], [0.151, 6.126, 19.937], [10.333, 4.372, 21.752], [1.494, 0.719, 18.037], [1.265, 0.875, 20.228], [9.18, 6.122, 21.324], [9.521, 9.528, 16.15], [9.154, 6.477, 15.771], [6.514, 7.875, 20.22], [1.529, 9.395, 15.969], [2.961, 6.223, 17.473], [6.789, 0.93, 18.106], [4.238, 9.649, 15.956], [2.674, 2.621, 19.746], [7.939, 6.115, 17.568], [5.396, 2.625, 19.933], [8.018, 2.745, 17.643], [1.312, 4.086, 18.064], [1.165, 6.089, 16.571], [1.536, 8.032, 18.11], [2.887, 8.596, 13.926], [1.932, 2.134, 15.942], [9.395, 4.844, 15.433], [8.99, 7.575, 13.36], [0.496, 4.643, 16.839], [7.718, 2.326, 13.749], [4.828, 9.818, 13.216]]}, "run_times": ["melt and quench of 2 cells with the learned potential PET-MAD, 64 runs (153 atoms): 1,815 to 4,744 s each on 4 vCPUs (AMD EPYC, Intel Xeon).", "r²SCAN relaxation, 127 runs (153 atoms): 96 to 649 s each on 16 vCPUs (AMD EPYC, Intel Xeon).", "HSE06 single point, 4 runs (153 atoms): 370 to 755 s each on 16 vCPUs (AMD EPYC, Intel Xeon)."]}